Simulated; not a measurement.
{"formula": "Y5Sn3", "space_group": "P6_3/mcm", "property": "Mössbauer parameters", "of": {"nucleus": "119Sn"}, "method": {"name": "r²SCAN", "program": "dft", "known_error": "In our tests its isomer shifts missed 27 measured ones by 0.12 mm/s on average, and its splittings were typically a quarter off, and too large for tin(II)."}, "notes": ["The parameters are for atoms at rest. Velocities are for the γ ray of 23.87 keV. The splitting has the sign of eQVzz, for the excited level's tabulated quadrupole moment Q of −132 mb (Stone, IAEA, INDC(NDS)-0833, 2021).", "The hyperfine field rests on the calculated magnetic order, leaves out its orbital and dipolar parts, and isn't given as a value. At Sb in Pd₂MnSb it was 15% too large (Phys. Rev. C 13, OSTI 7362589).", "The isomer shift is against CaSnO₃ or SnO₂, from the density at the nucleus by a straight line that is fitted to the measured shifts of 27 sites. How well it ranks similar crystals hasn't been tested.", "Spin–orbit coupling is left out, which can move the gradients at and beside Sn. In our tests it moved some heavy elements' by next to nothing, and Bi's in Bi₂Se₃ by over half.", "The gradients are those of the magnetic state, whose order, uneven filling of the orbitals or slight distortion can give a site a gradient or an asymmetry that the structure's symmetry forbids."], "caution": "The crystal's structure or ground state is in some doubt; see the notes after the results.", "structure": {"cell": {"a": 8.956, "c": 6.595}, "sites": [["Y", "4d", "1/3", "2/3", 0], ["Y", "6g", 0.24, 0, 0.25], ["Sn", "6g", 0.6059, 0, 0.25]], "relaxed_in": "r²SCAN", "starting_structure": "a measured one from the Crystallography Open Database"}, "values": {"sites": {"Sn": {"isomer_shift_mm_per_s": 1.79, "quadrupole_splitting_mm_per_s": -0.93, "Vzz_1e21_V_per_m2": 11.2, "asymmetry": 0.03, "Vzz_axis": "along c", "contact_hyperfine_field_T": null}}}, "ground_state": {"method": "r²SCAN", "program": "dft", "energy_above_hull_meV_per_atom": 0, "magnetic_order": "ferromagnetic", "kind_of_order_is_decided_in_this_method": false}, "notes_on_the_results": {"notes": ["At Sn the calculation gives a contact hyperfine field of −3.5 T, counted as positive along the crystal's net spin moment.", "By Löwdin's projections, Sn's valence shell holds 1.36 s and 3.34 p electrons, of which the p orbital along the axis of Vzz holds 1.05 electrons, and the two across it 1.15 each on average. These counts move charge from anions to cations, so they compare only between sites with like neighbours, and to about 0.03 electron. In our tests an imbalance of under 0.2 electron followed the gradient poorly. In a few test crystals an s electron was worth about +3.6 mm/s of shift, and a p electron −0.4.", "The remaining notes are on the crystal's structure and ground state.", "The magnetic order is undecided, since the lowest states are too close to rank with confidence. DFT often gives a metal weak moments that the real one lacks, so this one's may not be real."]}, "run_times": {"this_property": ["r²SCAN single point with electric field gradients, 2 runs (16 atoms, spin-polarised): 53 s (288 k-points) and 70 s (490 k-points) on 16 vCPUs (AMD EPYC).", "r²SCAN single point (16 atoms, 288 k-points, spin-polarised): 84 s on 16 vCPUs (AMD EPYC).", "Together these used 55 vCPU-minutes."]}}